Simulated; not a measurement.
{"formula": "K2MgMnCl6", "space_group": "R-3m", "property": "orbital make-up of the electronic states", "method": {"name": "r²SCAN+U+rVV10 (U = 1.7 eV on Mn), with Löwdin's projections of the states", "program": "our DFT code", "known_error": "In our tests on eleven compounds of Cr to Ni, VASP's U, which acts on other orbitals than our DFT code's, gave the d states 1 to 9 points more of the valence edge, in one made the lowest empty state another band's, and moved the d states' centre up by up to 0.4 eV and the anion's p down by up to 0.6 in the five where those were compared, while another choice of orbitals often changes a share by 10 to 60% of itself."}, "notes": ["Our DFT code projects the states on free atoms' orbitals, made orthogonal by Löwdin's method, and our own script averages over energy, so counts and shares are approximate.", "A shell's centre is the mean energy of the middle 80% of its filled states, over all its element's atoms, and its marks are the means around their 10% and 90% points. Its count includes its share of the bonds, so a formally empty shell has one too.", "Energies are from the valence-band top, and states are counted down to −12 eV, or −17 for K 3p and Cl 3p. A shell may have gaps between its marks, so its centre is a mean and needn't be a level. Weight in a distant band can pull a mark far out, and the centre too.", "The U lowers the filled states of the shell that it acts on and raises the empty ones, so these figures depend on its size.", "The shares of the highest filled and the lowest empty state are means over any states that are degenerate with them. Those within 0.3 eV can differ, since a flatter band nearby can outweigh that state.", "The rest of the states lies in shells that aren't named, such as most elements' outer s, or in no orbital, as between the atoms. Most metals' empty p shells aren't projected on, so their neighbours' counts and shares take in part of that weight.", "The remaining notes are on the crystal's structure and ground state.", "In our tests on five chlorides and bromides, the gap in r²SCAN with a U was up to 1.5 eV too narrow.", "r²SCAN+U+rVV10 can choose the wrong magnetic order, or give one to a crystal that really has none."], "structure": {"cell": {"a": 6.981, "c": 35.516}, "sites": [["K", "6c", 0, 0, 0.1239], ["K", "6c", 0, 0, 0.2908], ["Mg", "6c", 0, 0, 0.4136], ["Mn", "3a", 0, 0, 0], ["Mn", "3b", 0, 0, 0.5], ["Cl", "18h", 0.1642, 0.8358, 0.4565], ["Cl", "18h", 0.1672, 0.8328, 0.041]], "relaxed_in": "r²SCAN+U+rVV10 (U = 1.7 eV on Mn)", "starting_structure": "a calculated one from the Alexandria database"}, "values": {"filled_shells": {"K 3p": {"electrons_per_atom": 6.0, "centre_eV": -12.61, "lower_mark_eV": -12.6, "upper_mark_eV": -12.6}, "Mn 3d": {"electrons_per_atom": 5.2, "centre_eV": -2.85, "lower_mark_eV": -4.2, "upper_mark_eV": -0.7}, "Cl 3p": {"electrons_per_atom": 5.7, "centre_eV": -2.36, "lower_mark_eV": -4.0, "upper_mark_eV": -1.2}}, "shares_within_0.3_eV_of_the_valence_band_top_percent": {"Cl 3p": 63, "Mn 3d": 35, "the rest": 2}, "shares_within_0.3_eV_of_the_conduction_band_bottom_percent": {"Mn 3d": 90, "Cl 3p": 3, "the rest": 7}, "shares_of_the_highest_filled_state_percent": {"Cl 3p": 66, "Mn 3d": 33, "the rest": 1}, "shares_of_the_lowest_empty_state_percent": {"Mn 3d": 90, "Cl 3p": 2, "the rest": 8}}, "ground_state": {"method": "r²SCAN+U+rVV10", "program": "our DFT code", "energy_above_hull_meV_per_atom": 34, "magnetic_order": "antiferromagnetic"}, "notes_on_the_results": {"notes": ["The highest energy at which K 3p holds most of the states is −12.53 eV, and the next band begins 7.15 eV above that."]}, "run_times": {"this_property": ["Our DFT code, r²SCAN+U+rVV10 single point with density of states (40 atoms, 36 k-points, 200-point k-mesh for the density of states, spin-polarised): 2.8 min on 16 vCPUs (AMD EPYC)."]}}